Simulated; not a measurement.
{"material": "amorphous Ta₇₄Si₂₆ oxide", "family": "optical oxide films and glasses", "design": {"base": "Ta", "second": "Si", "second_percent": 26, "third": null, "third_percent": 0, "fourth": null, "fourth_percent": 0}, "nominal_atomic_percent": {"O": 70.33, "Si": 7.72, "Ta": 21.96}, "method": "One cell of this glass, which learned potentials quenched from the melt and DFT then relaxed. One cell's values scatter about the glass's. Springs kept the hot anions from pairing. So fast a quench leaves more disorder than a real glass has, and the composition may really crystallise or unmix. VASP then calculated the cells in r²SCAN+rVV10 at one k-point, without spin. A cell counts as relaxed if no force is over 0.15 eV/Å. A learned potential proposes how the ions follow a strain or a field, and directions in which it slides are pinned. That can leave one cell's modulus a fifth too high. The moduli are Voigt's averages, an upper bound. Neighbours are counted within 1.32 times the cation's usual distance to its three nearest anions, and their means are over the cations. The mean bond length averages each kind of bond's median. The formation energy is from the elements' crystals and molecules, whose runs had their own cutoff and k-meshes, with no correction. The electrons' responses are plain r²SCAN's. The spectrum is of independent electrons on a finer mesh, with the empty bands raised by HSE06's shift. Tauc's line is fitted where α is 30,000 to 200,000 per cm, and no gap is given where it ends well below the cells' lowest transitions. The index is at 633 nm, from ε∞ in a finite field, with that spectrum's dispersion.", "check_against_measurements": {"summary": "Against measurements on dense films and bulk glasses of oxides and oxynitrides, this method's mean error, and its root-mean-square error in a change, were: density 1% low and 5% (45 cases); Young's modulus 18% low and 21% (29 cases); index 1% high and 3% (34 cases); dielectric constant κ 3% low and 37% (76 cases); Tauc gap 13% low and 23% (31 cases, and 1 with no value). Over amorphous materials of all sorts, they were 1% high and 2% for 50 bond lengths, and 1% high and 13% for 53 coordination numbers. No formation energy or thermal conductivity was compared.", "properties": {"density": {"bar": "met", "least_change_taken_as_resolved": "12%"}, "Young's modulus": {"bar": "missed, with an error in a change of 21% (23% among films), against a bar of 11% and 64% for predicting no change", "least_change_taken_as_resolved": "26%"}, "refractive index": {"bar": "missed, with an error in a change of 4.1% among films, against a bar of 3.5% and 19% for predicting no change", "least_change_taken_as_resolved": "7%"}, "dielectric constant κ": {"bar": "missed, with an error in a change of 37% (45% among films), against a bar of 15% and 90% for predicting no change", "least_change_taken_as_resolved": "57%"}, "Tauc gap": {"bar": "missed, with an error in a change of 23%, against a bar of 9% and 39% for predicting no change", "least_change_taken_as_resolved": "26%"}, "mean bond length": {"bar": "missed, with an error in a change of 2.7% among films, against a bar of 2% and 22% for predicting no change", "least_change_taken_as_resolved": "4%"}, "mean coordination number": {"bar": "missed, with an error in a change of 13% (15% among films), against a bar of 10% and 69% for predicting no change", "least_change_taken_as_resolved": "17%"}}}, "atoms_in_the_cell": {"O": 71, "Si": 8, "Ta": 22}, "density_g_per_cm3": 5.679, "youngs_modulus_gpa": 59.279, "mean_coordination": 4.867, "mean_bond_length_angstrom": 1.864, "formation_energy_ev_per_atom": -2.966, "static_dielectric_constant": 11.426, "refractive_index": 1.862, "tauc_gap_ev": 4.987, "bulk_modulus_gpa": 27.401, "shear_modulus_gpa": 26.013, "electronic_dielectric_constant": 3.349, "hse06_gap_between_levels_at_gamma_ev": 4.918, "failures": [], "structure_from_the_learned_potential": {"cubic_cell_side_angstrom": 11.629, "positions_angstrom": {"O": [[6.401, 0.976, 8.665], [10.623, 3.762, 11.057], [5.395, 2.925, 3.703], [2.946, 9.916, 2.664], [10.396, 7.322, 4.639], [5.777, 9.906, 3.746], [8.33, 10.779, 5.934], [8.244, 8.846, 10.83], [6.506, 4.658, 1.911], [0.182, 1.438, 9.554], [7.658, 6.711, 0.882], [5.774, 10.208, 6.628], [1.746, 0.052, 4.514], [11.032, 2.699, 3.097], [7.347, 4.019, 8.853], [5.406, 5.838, 3.993], [3.455, 7.997, 4.389], [0.762, 9.82, 1.236], [8.319, 11.372, 2.87], [1.23, 7.265, 5.611], [6.02, 0.874, 2.228], [5.602, 5.196, 10.383], [9.529, 4.677, 4.746], [10.375, 10.533, 10.871], [8.111, 1.686, 6.992], [9.959, 8.756, 8.696], [1.117, 5.092, 9.564], [2.822, 2.867, 11.148], [8.231, 2.529, 2.538], [5.133, 7.696, 1.83], [3.983, 0.671, 7.747], [2.475, 7.207, 1.397], [3.579, 1.823, 5.272], [5.027, 10.427, 1.016], [9.958, 6.161, 9.901], [7.267, 5.647, 6.05], [11.623, 2.664, 6.19], [7.518, 9.097, 1.731], [5.283, 5.611, 7.896], [3.846, 4.99, 0.758], [8.626, 8.118, 6.604], [9.894, 8.236, 1.085], [3.108, 9.726, 11.455], [5.515, 7.651, 5.989], [10.01, 2.898, 8.3], [3.404, 5.826, 5.908], [3.345, 10.181, 5.972], [1.362, 0.639, 7.235], [5.705, 2.701, 0.352], [11.121, 9.306, 6.198], [7.417, 11.227, 0.102], [10.369, 11.587, 7.521], [2.312, 3.189, 2.013], [11.186, 11.566, 2.853], [0.721, 5.24, 0.905], [9.396, 1.558, 4.704], [6.015, 1.084, 5.584], [9.787, 5.945, 7.106], [7.394, 6.662, 8.962], [2.171, 5.733, 3.615], [0.357, 7.564, 10.908], [0.675, 1.7, 0.548], [5.313, 3.647, 6.125], [4.674, 2.737, 9.376], [4.418, 0.234, 10.346], [9.004, 1.191, 10.028], [8.031, 10.61, 8.488], [3.016, 0.644, 0.939], [7.852, 6.86, 3.705], [0.548, 9.064, 3.888], [9.741, 1.235, 0.866]], "Si": [[4.805, 1.159, 9.052], [2.573, 6.713, 4.878], [3.892, 11.168, 0.072], [2.223, 2.091, 0.793], [5.105, 2.374, 5.191], [11.627, 8.181, 5.141], [6.403, 5.379, 8.994], [8.276, 8.15, 0.684]], "Ta": [[9.507, 9.778, 7.087], [11.234, 9.041, 0.089], [6.453, 6.413, 2.502], [3.561, 8.67, 1.415], [11.587, 5.557, 10.747], [5.316, 5.579, 5.979], [1.167, 10.593, 3.127], [8.494, 10.727, 10.385], [6.625, 10.711, 2.19], [9.64, 1.055, 2.756], [2.308, 5.149, 1.825], [6.461, 2.739, 2.182], [2.849, 0.341, 6.186], [4.553, 3.747, 11.024], [10.449, 3.049, 4.771], [4.82, 9.141, 5.232], [8.264, 2.388, 8.642], [10.774, 1.953, 11.096], [8.829, 6.376, 5.311], [11.348, 1.472, 7.731], [6.927, 11.626, 6.872], [9.166, 7.015, 8.456]]}}, "structure_relaxed_by_dft": {"cubic_cell_side_angstrom": 11.602, "positions_angstrom": {"O": [[6.409, 0.974, 8.672], [10.605, 3.737, 11.03], [5.298, 2.917, 3.645], [2.946, 9.876, 2.657], [10.403, 7.325, 4.617], [5.763, 9.872, 3.736], [8.302, 10.769, 5.909], [8.274, 8.83, 10.807], [6.481, 4.646, 1.877], [0.187, 1.416, 9.539], [7.705, 6.667, 0.864], [5.755, 10.175, 6.617], [1.756, 0.072, 4.487], [11.01, 2.685, 3.07], [7.329, 4.023, 8.879], [5.435, 5.838, 3.983], [3.449, 7.956, 4.374], [0.765, 9.829, 1.212], [8.281, 11.341, 2.895], [1.236, 7.26, 5.649], [5.984, 0.857, 2.206], [5.577, 5.225, 10.396], [9.522, 4.684, 4.714], [10.361, 10.564, 10.823], [8.034, 1.712, 6.946], [9.946, 8.756, 8.683], [1.189, 5.051, 9.61], [2.787, 2.846, 11.12], [8.17, 2.51, 2.553], [5.127, 7.663, 1.789], [4.02, 0.659, 7.71], [2.458, 7.17, 1.406], [3.528, 1.867, 5.29], [5.009, 10.377, 0.997], [9.963, 6.126, 9.854], [7.274, 5.655, 6.046], [0.059, 2.655, 6.172], [7.496, 9.039, 1.736], [5.274, 5.576, 7.89], [3.805, 4.965, 0.772], [8.618, 8.103, 6.579], [9.912, 8.248, 1.101], [3.075, 9.708, 11.409], [5.485, 7.621, 6.014], [9.979, 2.874, 8.251], [3.403, 5.778, 5.901], [3.334, 10.146, 5.946], [1.367, 0.572, 7.245], [5.651, 2.689, 0.322], [11.106, 9.313, 6.191], [7.405, 11.181, 0.126], [10.333, 11.58, 7.495], [2.288, 3.166, 2.028], [11.118, 11.516, 2.882], [0.659, 5.225, 0.952], [9.383, 1.599, 4.726], [5.967, 1.057, 5.507], [9.798, 5.933, 7.083], [7.382, 6.663, 8.959], [2.117, 5.71, 3.645], [0.367, 7.538, 10.882], [0.663, 1.651, 0.565], [5.365, 3.629, 6.083], [4.642, 2.747, 9.332], [4.409, 0.237, 10.317], [8.968, 1.187, 10.004], [8.008, 10.589, 8.45], [3.012, 0.632, 0.951], [7.857, 6.855, 3.686], [0.597, 9.053, 3.886], [9.69, 1.231, 0.884]], "Si": [[4.802, 1.167, 9.029], [2.562, 6.687, 4.893], [3.879, 11.138, 0.064], [2.206, 2.076, 0.807], [5.067, 2.37, 5.151], [0.024, 8.189, 5.139], [6.386, 5.383, 9.007], [8.301, 8.124, 0.691]], "Ta": [[9.486, 9.783, 7.073], [11.218, 9.048, 0.052], [6.46, 6.405, 2.469], [3.547, 8.644, 1.388], [11.581, 5.543, 10.741], [5.327, 5.564, 5.968], [1.167, 10.591, 3.098], [8.476, 10.72, 10.351], [6.615, 10.676, 2.176], [9.599, 1.072, 2.779], [2.267, 5.139, 1.851], [6.404, 2.729, 2.151], [2.843, 0.335, 6.166], [4.5, 3.763, 10.981], [10.472, 3.074, 4.763], [4.812, 9.109, 5.223], [8.22, 2.387, 8.613], [10.742, 1.924, 11.08], [8.834, 6.388, 5.292], [11.346, 1.477, 7.713], [6.888, 0.016, 6.836], [9.154, 7.006, 8.428]]}}, "run_times": ["melt and quench on the learned potential PET-MAD-S 1.6 (with VASP's single points, to correct its pressure), 6 runs (98 to 101 atoms): 5,608 to 10,074 s each on 4 vCPUs (AMD EPYC).", "r²SCAN+rVV10 relaxation in VASP, 6 runs (98 to 101 atoms): 657 to 2,163 s each on 16 vCPUs (AMD EPYC).", "r²SCAN response to a field in VASP, 4 runs (98 to 101 atoms): 2,990 to 4,111 s each on 16 vCPUs (AMD EPYC).", "r²SCAN+rVV10 force constants in VASP, 4 runs (98 to 101 atoms): 692 to 1,414 s each on 16 vCPUs (AMD EPYC).", "r²SCAN+rVV10 elastic constants in VASP, 6 runs (98 to 101 atoms): 1,096 to 1,799 s each on 16 vCPUs (AMD EPYC).", "HSE06 levels in VASP, 4 runs (98 to 101 atoms): 207 to 338 s each on 16 vCPUs (AMD EPYC, Intel Xeon).", "r²SCAN optical spectrum in VASP, 4 runs (98 to 101 atoms): 714 to 1,003 s each on 16 vCPUs (AMD EPYC).", "r²SCAN response to a field in VASP (again, by damped steps, as the Born charges had missed their sum rule), 2 runs (98 to 101 atoms): 3,726 to 3,909 s each on 16 vCPUs (AMD EPYC)."]}